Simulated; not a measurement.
{"formula": "AgZrVO5", "space_group": "C2/c", "property": "elastic stiffness", "method": {"name": "r²SCAN, from the stresses under small strains with the atoms relaxed, at 0 K", "program": "dft", "known_error": "In our tests of r²SCAN on semiconductors and insulators without moments, the bulk modulus was typically 6% from the measured one (167 crystals), and the shear modulus 4%, mostly too high (57)."}, "notes": ["The remaining notes are on the crystal's structure and ground state.", "r²SCAN puts Cu's and Ag's filled d levels too high, so such a compound's gap is typically 0.8 to 1.5 eV too narrow, and can close."], "caution": "Some of these results are doubtful; see the notes after them.", "values": {"bulk_modulus_GPa": null, "shear_modulus_GPa": null, "young_modulus_GPa": null, "poisson_ratio": null, "elastically_stable": null, "elastic_constants_GPa": null, "density_g_per_cm3": 4.75}, "structure": {"cell": {"a": 7.407, "b": 8.914, "c": 7.714, "beta": 114.99}, "sites": [["Ag", "4e", 0, 0.3217, 0.25], ["Zr", "4a", 0, 0, 0], ["V", "4e", 0, 0.6652, 0.25], ["O", "4e", 0, 0.0725, 0.25], ["O", "8f", 0.0757, 0.2216, 0.6152], ["O", "8f", 0.1931, 0.4466, 0.8966]], "relaxed_in": "r²SCAN", "starting_structure": "a calculated one from the Alexandria database"}, "ground_state": {"method": "r²SCAN", "program": "dft", "energy_above_hull_meV_per_atom": 37, "magnetic_order": "none"}, "notes_on_the_results": {"notes": ["A strain of about 1% moves atoms by up to 0.37 Å, and that cell ends about 3 meV per atom below the relaxed crystal. So the crystal is unstable, or only a small barrier keeps it from a lower structure, and there are no reliable elastic constants. Atoms of the site Ag move furthest, one of them roughly along [201], under the strain ε₂ = +1%, ε₄ = −1.5% (x along a and y in the plane of a and b).", "A linear fit to the stresses all the same gives, in GPa, C₁₁ = 44.6, C₁₂ = 50.8, C₁₃ = 22.8, C₂₂ = 183, C₂₃ = 67.4, C₃₃ = 142, C₄₄ = −24.8, C₅₅ = 45.1, C₆₆ = 2.8, C₁₅ = 19.3, C₂₅ = 18.3, C₃₅ = −16.4, C₄₆ = −28.8 (atoms relaxed under strains of about 1%, x along a and y in the plane of a and b). By those the crystal would be mechanically unstable, but such a fit can't show that it is. These numbers may be far off, and don't count as results.", "That fit includes the lower structure's stress, so its numbers aren't this crystal's."]}, "run_times": {"this_property": ["r²SCAN relaxation in a fixed cell for the elastic constants, 8 runs (16 atoms, 100 k-points): from 11 s (5 steps) to 37 s (10 steps) on 16 vCPUs (AMD EPYC), summing to 2.9 min."]}}